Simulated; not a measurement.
{"formula": "Zr3TiIn2", "space_group": "Cmmm", "property": "relaxed structure and formation energy", "method": {"name": "r²SCAN", "program": "dft", "known_error": "On alloys and other crystals with few anions or none in our tests, it missed measured formation enthalpies by 0.05 eV per atom and volumes by 1.5% on average. Its competing phases and elements may have used any of our builds. Put on one zero, their energies agreed within 0.13 meV per atom in nine of ten, but about one magnetic run in fifty ended in another state."}, "notes": ["A learned potential took the relaxation's first steps, and DFT finished it. No distortion of lower symmetry was looked for, except any that an order of spins or orbitals brings, so the crystal may be unstable against one.", "The hull is built from a list of measured and predicted phases of these elements, in the same method. Most of those were relaxed by a learned potential and then loosely by DFT, which in a few left the potential's cell as it was.", "In our tests the cohesive energies of 22 transition metals missed by 0.4 eV per atom on average, and a compound carries its elements' errors in proportion.", "The states at the Fermi level are averaged over about 0.1 eV.", "A label such as Zr1 counts that element's sites, in the structure's order.", "The formation energy is relative to ω-Zr (lower in r²SCAN than its usual form), ω-Ti (lower in r²SCAN than its usual form) and tetragonal In.", "Our list of phases has no other structure of this formula, so none was compared."], "structure": {"cell": {"a": 4.286, "b": 13.525, "c": 8.908}, "sites": [["Zr", "4k", 0, 0, 0.2485], ["Zr", "8n", 0, 0.3321, 0.2357], ["Ti", "4i", 0, 0.1747, 0], ["In", "2b", 0.5, 0, 0], ["In", "2c", 0.5, 0, 0.5], ["In", "4j", 0, 0.1691, 0.5]], "relaxed_in": "r²SCAN", "before_relaxation": {"source": "a calculated one from the Alexandria database", "space_group": "Cmmm", "cell": {"a": 4.289, "b": 13.549, "c": 8.94}, "sites": [["Zr", "4k", 0, 0, 0.2461], ["Zr", "8n", 0, 0.332, 0.2359], ["Ti", "4i", 0, 0.1744, 0], ["In", "2b", 0.5, 0, 0], ["In", "2c", 0.5, 0, 0.5], ["In", "4j", 0, 0.1685, 0.5]]}}, "values": {"formation_energy_eV_per_atom": -0.283, "energy_above_hull_meV_per_atom": 44, "cohesive_energy_eV_per_atom": 4.71, "band_gap_eV": 0.0, "states_at_fermi_level_per_eV_per_atom": 0.76, "unenhanced_sommerfeld_coefficient_mJ_per_K2_per_mol_of_atoms": 1.79, "density_g_per_cm3": 7.09, "volume_Å3_per_atom": 21.52, "magnetic_order": "none", "dimensions_of_bonding": 3, "is_polar": false, "nearest_neighbours_Å": {"Ti–Ti": 2.96, "Zr–Ti": 2.99, "In–In": 3.06, "Zr–In": 3.08}, "neighbours": {"Zr1": "6 In (2 at 3.08, 2 at 3.10 and 2 at 3.20 Å), 4 Zr at 3.12 Å and 2 Ti at 3.24 Å [cuboctahedron]", "Zr2": "3 Ti (1 at 2.99 and 2 at 3.00 Å), 4 Zr (2 at 3.09 and 2 at 3.12 Å) and 5 In at 3.09 to 3.27 Å [cuboctahedron]", "Ti": "2 Ti at 2.96 Å, 8 Zr (2 at 2.99, 4 at 3.00 and 2 at 3.24 Å) and 2 In at 3.19 Å [cuboctahedron]", "In1": "8 Zr (4 at 3.08 and 4 at 3.09 Å) and 4 Ti at 3.19 Å [cuboctahedron]", "In2": "8 Zr (4 at 3.10 and 4 at 3.27 Å) and 4 In at 3.13 Å [cuboctahedron]", "In3": "4 In (2 at 3.06 and 2 at 3.13 Å) and 8 Zr (4 at 3.18, 2 at 3.20 and 2 at 3.23 Å) [cuboctahedron]"}, "lowest_mixture_of_other_formulas": [{"formula": "Zr5In3", "space_group": "I4/mcm", "share_of_atoms": 0.667, "formation_energy_eV_per_atom": -0.375, "structure_is_by_analogy": true}, {"formula": "Ti3In", "space_group": "I4/mmm", "share_of_atoms": 0.222, "formation_energy_eV_per_atom": -0.197, "structure_is_from": "the Materials Project"}, {"formula": "Zr3In", "space_group": "Pm-3m", "share_of_atoms": 0.111, "formation_energy_eV_per_atom": -0.298, "structure_is_from": "the Materials Project"}], "energy_above_that_mixture_meV_per_atom": 44}, "notes_on_the_results": {"notes": ["No lower state came from starting with parallel or opposed spins."]}, "run_times": {"relaxation_and_ground_state": ["The learned potential PET-MAD, first guess at the structure, which DFT may not use (12 atoms): 14 s on 4 vCPUs (AMD EPYC).", "r²SCAN single point, 3 runs (12 atoms): from 12 s (162 k-points, light settings) to 18 s (48 k-points, spin-polarised) on 4 vCPUs (AMD EPYC), summing to 45 s.", "r²SCAN single point, 10 runs: from 9 s (12 atoms, 162 k-points, spin-polarised, light settings) to 25 s (24 atoms, 120 k-points, spin-polarised, light settings) on 16 vCPUs (AMD EPYC), summing to 2.7 min.", "r²SCAN relaxation, 2 runs (12 atoms, 6 steps): 14 s (144 k-points) and 25 s (400 k-points) on 16 vCPUs (AMD EPYC).", "r²SCAN single point with band energies (12 atoms, 162 k-points, bands at 166 k-points): 16 s on 16 vCPUs (AMD EPYC).", "Together these used 62 vCPU-minutes."]}}